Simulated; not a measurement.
{"formula": "Ba3Y2F12", "space_group": "P4/mbm", "property": "band gap under pressure", "method": {"name": "r²SCAN, from cells of slightly less and more volume with the shape and atoms relaxed, at 0 K", "program": "dft", "known_error": "In our tests of r²SCAN on nine mostly stiff crystals without moments, the gap's dE/d ln V was on average 1.0 eV from the measured one and its dE/dP 7 meV per GPa, though a soft crystal's error per GPa can be many times that."}, "notes": ["The remaining notes are on the crystal's structure and ground state.", "The gap of a halide in r²SCAN is typically 25 to 35% too narrow, by our tests."], "caution": "Some of these results are doubtful; see the notes after them.", "structure": {"cell": {"a": 9.624, "c": 5.755}, "sites": [["Ba", "2a", 0, 0, 0], ["Ba", "4h", 0.1785, 0.6785, 0.5], ["Y", "4g", 0.3661, 0.8661, 0], ["F", "4f", 0, 0.5, 0.2332], ["F", "4g", 0.198, 0.698, 0], ["F", "16l", 0.0608, 0.2189, 0.2622]], "relaxed_in": "r²SCAN", "starting_structure": "a calculated one from the Materials Project"}, "values": {"gap_slope_with_pressure_meV_per_GPa": null, "gap_slope_with_log_volume_eV": null, "least_direct_gap_slope_with_log_volume_eV": null, "hydrostatic_bulk_modulus_GPa": 60.4}, "ground_state": {"method": "r²SCAN", "program": "dft", "energy_above_hull_meV_per_atom": 30, "band_gap_eV": 8.03, "magnetic_order": "none"}, "notes_on_the_results": {"notes": ["With 2% less and more volume (steps of 0.02 in ln V), and the shape and atoms relaxed, the pressure changes by +1.27 and −1.15 GPa, which is a bulk modulus of 60.4 GPa. Each 1% of volume changes a by 0.39% and c by 0.23%.", "The r²SCAN gap changes by +26 meV when squeezed and by −36 meV when stretched. Those make no single slope. The squeezed side alone gives a dE/d ln V of −1.28 eV and the stretched side −1.81, and neither counts as a result.", "The least direct gap changes by +26 meV when squeezed and by −36 meV when stretched. Those make no single slope. The squeezed side alone gives a dE/d ln V of −1.28 eV and the stretched side −1.81, and neither counts as a result."]}, "run_times": {"this_property": ["r²SCAN relaxation in a fixed cell, 5 runs (34 atoms, 72 k-points): from 17 s (3 steps) to 25 s (4 steps) on 16 vCPUs (AMD EPYC), summing to 1.7 min.", "r²SCAN single point with band energies, 3 runs (34 atoms, 16 k-points, bands at 43 k-points): 16 to 21 s each on 16 vCPUs (AMD EPYC), summing to 55 s.", "Together these used 42 vCPU-minutes."]}}